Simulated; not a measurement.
{"formula": "ZrTe4Cl6", "space_group": "P-1", "property": "electric field gradients and quadrupole couplings", "method": {"name": "r²SCAN+rVV10", "program": "dft", "known_error": "In our tests on 74 crystals, 83 quadrupole couplings of various elements lay typically 10% from the measured ones, and within 25% four times in five, though small ones can be far off."}, "notes": ["The gradients are for atoms at rest. Vzz is the tensor's principal value of largest size. A coupling is the size of eQVzz/h, for the isotope's tabulated quadrupole moment Q (Stone, IAEA, INDC(NDS)-0833, 2021). A site's number counts its element's sites in the structure's order.", "Spin–orbit coupling is left out, which can move the gradients at and beside Te. In our tests it moved some heavy elements' by next to nothing, and Bi's in Bi₂Se₃ by over half."], "caution": "The crystal's structure or ground state is in some doubt; see the notes after the results.", "structure": {"cell": {"a": 6.741, "b": 7.246, "c": 7.792, "alpha": 81.72, "beta": 75.76, "gamma": 73.26}, "sites": [["Zr", "1a", 0, 0, 0], ["Te", "2i", 0.3044, 0.4128, 0.4161], ["Te", "2i", 0.4879, 0.31, 0.6995], ["Cl", "2i", 0.2042, 0.0319, 0.6886], ["Cl", "2i", 0.2383, 0.1309, 0.1101], ["Cl", "2i", 0.227, 0.6663, 0.0388]], "relaxed_in": "r²SCAN+rVV10", "starting_structure": "a calculated one from the Open Quantum Materials Database"}, "values": {"sites": {"Zr": {"Vzz_1e21_V_per_m2": -3.32, "asymmetry": 0.43, "isotope": "91Zr", "quadrupole_coupling_size_MHz": 14.1, "highest_NQR_line_MHz": 4.1}, "Te1": {"Vzz_1e21_V_per_m2": -36.5, "asymmetry": 0.78}, "Te2": {"Vzz_1e21_V_per_m2": -47.9, "asymmetry": 0.58}, "Cl1": {"Vzz_1e21_V_per_m2": 5.63, "asymmetry": 0.6, "Vzz_axis": "at 18° to its shortest bond (to Zr)", "isotope": "35Cl", "quadrupole_coupling_size_MHz": 11.1, "highest_NQR_line_MHz": 5.89}, "Cl2": {"Vzz_1e21_V_per_m2": 4.66, "asymmetry": 0.39, "Vzz_axis": "towards a neighbouring Zr", "isotope": "35Cl", "quadrupole_coupling_size_MHz": 9.2, "highest_NQR_line_MHz": 4.71}, "Cl3": {"Vzz_1e21_V_per_m2": 5.31, "asymmetry": 0.66, "Vzz_axis": "at 20° to its shortest bond (to Zr)", "isotope": "35Cl", "quadrupole_coupling_size_MHz": 10.5, "highest_NQR_line_MHz": 5.61}}}, "ground_state": {"method": "r²SCAN+rVV10", "program": "dft", "energy_above_hull_meV_per_atom": 8, "magnetic_order": "none"}, "notes_on_the_results": {"notes": ["By Löwdin's projections, Cl1's p orbital along the axis of Vzz holds 1.76 electrons, and the two across it 1.87 each on average; Cl2's p orbital along the axis of Vzz holds 1.76 electrons, and the two across it 1.85 each on average; Cl3's p orbital along the axis of Vzz holds 1.76 electrons, and the two across it 1.86 each on average. These counts move charge from anions to cations, so they compare only between sites with like neighbours, and to about 0.03 electron. In our tests an imbalance of under 0.2 electron followed the gradient poorly.", "The remaining notes are on the crystal's structure and ground state.", "In our tests on crystals of molecules, so narrow a gap in r²SCAN+rVV10 was typically 25 to 40% narrower than HSE06's."]}, "run_times": {"this_property": ["r²SCAN+rVV10 single point with electric field gradients (11 atoms, 120 k-points): 16 s on 16 vCPUs (Intel Xeon).", "r²SCAN+rVV10 single point (11 atoms, 120 k-points): 14 s on 16 vCPUs (Intel Xeon).", "Together these used 8.0 vCPU-minutes."]}}